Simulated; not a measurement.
{"material": "amorphous LaAlO₃", "defect": "As in place of O", "method": "These results are calculated by density functional theory, in the hybrid HSE06 unless a key names another functional. The film is modelled by 6 periodic cells, with no surface, which were chosen from 8 for a low energy and a wide gap. First the learned potential PET-MAD-S 1.6 quenched them from the melt at about 60 K/ps, with springs to keep hot anions from pairing. r²SCAN then aged each by keeping whichever of over 100 local disturbances lowered it, and r²SCAN+rVV10 relaxed it to zero stress. Plain r²SCAN then relaxed its atoms once more. Each site is a random O atom of a cell. The film only relaxes about the defect, and isn't melted or annealed with it, so an impurity that was there during growth may be bonded otherwise. Our plane-wave PAW DFT code relaxed each charge at fixed volume and spin, first in r²SCAN (500 eV) from distorted starts and from the neighbouring charges' structures, and then in HSE06 (450 eV) from the best of those, at the k-point (¼, ¼, ¼), with Γ too for the band edges. Spin–orbit coupling and zero-point motion are left out. Charged cells have Kumagai and Oba's correction, and vertical levels that of Gake et al., both in our own code, with the film's dielectric constants from perturbation theory in r²SCAN, at Γ in one to three of its cells.", "known_error": "In our tests, mostly on vacancies, H and main-group guests in oxides and nitrides, a site's thermodynamic level in HSE06 moved by 0.05 eV in VASP at the same structures (root mean square), by 0.2 in a cell four times as large, and by 0.2 with 60% more starts, which moved a mean of six sites by 0.1. Most hardly moved, and a few by 1 eV or more. Those starts moved HSE06's vertical levels by 0.4 eV, and formation energies in both HSE06 and r²SCAN by 0.2, apart from two sites in Si₃N₄. Where we compared them, HSE06's gaps of such cells lay from about 1.5 eV under measured ones (SiO₂ and AlN) to about 1 over (Nb₂O₅), so whether a level near an edge is in a real film's gap isn't settled.", "check_against_measurements": "In HSE06, eleven vertical levels in amorphous oxides were 0.9 eV from measured absorption, photoemission and detrapping energies (root mean square), which misses our bar of 0.6, though an absorption also has the attraction that these leave out. The error in a change was 1.2 eV, against 2.1 for predicting none. HSE06's thermodynamic levels in two silicate glasses failed against redox potentials in melts: under 80% of pairs were in order, and changes were worse than predicting none. A melt compensates each charge and these cells don't, and the errors follow the defect's charge, by about 1 eV for each unit.", "definitions": "A level is the Fermi level at which two relaxed charges are equal in energy, whatever barrier lies between them. A vertical level keeps the atoms of its first charge, and has no attraction between electron and hole. Each method's edges are its own highest filled and lowest empty levels of the same cell with nothing added. They can be tail states, and they and the film's own traps can lie on the miscoordinated atoms that a fast quench leaves. U is the level at which a charge gains an electron less that at which it loses one. It is given only at sites where every carrier is on or beside the defect, so its mean needn't be the difference of the mean levels. A carrier counts as spread if under about half of it lies in a sphere of 15 atoms' volume. So small a cell can't hold a shallow, hydrogen-like state. A state with no unpaired electron is spin-restricted. Each method has its own state of each charge, which is the lowest that it found, except that one with a spread carrier has to be 0.7 eV lower to count, and one with a carrier trapped elsewhere 0.5 eV. Charges that weren't tried can be lower, as the film itself can trap further carriers. A bond is any contact within 0.45 Å of the covalent radii's sum that no third atom bridges at over 80°. Formation energies have the Fermi level at the method's own valence edge, and exchange atoms with black As and O₂ molecules. They leave out what the glass itself gained, where undoing the defect shows a gain. An atom's spin or share is that in its Voronoi cell.", "charges_tried": ["+1", "0", "−1"], "site": "6 of 6", "place_angstrom": [3.88, 4.6, 8.82], "bonds_of_the_O_that_was_there_in_r2scan": "Al at 1.76, Al at 1.92, La at 2.60, La at 2.65 Å", "the_host_cells_atoms_by_number_of_bonds_in_r2scan": {"Al": {"4": 16, "5": 5}, "La": {"6": 9, "7": 7, "8": 5}, "O": {"3": 21, "4": 41, "5": 1}}, "structure_before_relaxing_made_from_the_r2scan_host": {"lattice_angstrom": [[11.279, -0.109, -0.594], [-0.114, 11.239, 0.121], [-0.589, 0.108, 11.997]], "positions_angstrom": {"Al1": [9.94, 8.57, 10.46], "Al2": [1.31, 3.86, 5.98], "Al3": [10.45, 3.43, 3.3], "Al4": [5.85, 9.24, 1.19], "Al5": [0.14, 8.69, 5.21], "Al6": [9.59, 3.07, 6.33], "Al7": [3.1, 6.09, 8.29], "Al8": [7.46, 5.96, 12.18], "Al9": [9.51, 1.26, 1.74], "Al10": [6.97, 2.63, 9.95], "Al11": [7.73, 1.95, 4.01], "Al12": [1.02, 6.56, 10.64], "Al13": [4.09, 8.03, -1.28], "Al14": [3.2, 5.83, 5.51], "Al15": [5.57, 4.39, 4.13], "Al16": [6.9, 6.48, 2.33], "Al17": [8.65, 10.23, 0.07], "Al18": [3.39, 0.26, 1.31], "Al19": [0.38, 6.06, 7.49], "Al20": [2.9, 1.43, 7.67], "Al21": [5.07, 5.32, 10.15], "La22": [3.29, 6.24, 1.86], "La23": [3.0, 9.24, 7.44], "La24": [2.47, 3.36, 10.62], "La25": [6.49, 8.39, 9.4], "La26": [5.67, 3.47, 7.23], "La27": [9.36, 8.52, 7.25], "La28": [5.06, 0.09, 10.19], "La29": [9.08, 5.77, 5.07], "La30": [-0.38, 6.76, 2.0], "La31": [3.41, 9.26, 3.7], "La32": [6.19, -0.03, 6.46], "La33": [8.96, 0.56, 8.91], "La34": [5.91, 2.95, 1.12], "La35": [8.55, 9.72, 3.63], "La36": [10.47, 3.39, 11.4], "La37": [0.28, 0.66, 5.88], "La38": [0.44, 10.24, 2.09], "La39": [1.14, 11.13, 10.22], "La40": [2.35, 2.95, 2.93], "La41": [5.87, 7.34, 5.69], "La42": [8.49, 5.42, 9.06], "O43": [10.05, 6.24, 7.57], "O44": [7.8, 10.11, 7.71], "O45": [4.28, 4.52, 11.52], "O46": [10.02, 9.05, 0.05], "O47": [1.57, 4.68, 1.62], "O48": [5.45, 8.87, -0.49], "O49": [0.56, 2.77, 4.67], "O50": [4.42, 1.54, 6.82], "O51": [6.34, 4.17, 9.41], "O52": [10.55, 2.68, 1.72], "O53": [10.29, 0.15, 2.89], "O54": [5.69, 7.78, 2.22], "O55": [6.78, 5.72, 3.92], "O56": [6.08, 1.93, 11.24], "O57": [4.24, 6.98, 9.54], "O58": [7.68, 0.33, 4.65], "O59": [6.68, 1.51, 8.58], "O60": [2.32, 4.55, 4.65], "O61": [10.34, 9.75, 5.46], "O62": [2.46, 0.36, 2.83], "O63": [4.8, 9.48, 5.58], "O64": [2.11, 10.65, 0.44], "O65": [2.74, 9.44, 9.84], "O66": [7.03, 6.85, 7.61], "O67": [8.15, 7.94, 5.11], "O68": [3.2, 1.43, 9.42], "O69": [1.76, 11.21, 7.68], "O70": [3.74, 1.91, 0.81], "O71": [6.9, 5.05, 1.28], "O72": [7.93, 1.84, 2.27], "O73": [5.0, 10.03, 8.38], "O74": [-0.17, 7.5, 11.46], "O75": [1.76, 8.05, 2.31], "O76": [3.71, 7.02, 6.89], "O77": [9.73, 0.44, 0.22], "O78": [6.35, 2.88, 4.53], "O79": [10.95, 4.28, 6.1], "O80": [9.6, 5.23, -0.3], "O81": [10.29, 5.15, 3.21], "O82": [9.19, 2.9, 4.52], "O83": [7.48, 9.91, 1.35], "O84": [4.47, 4.18, 2.79], "O85": [6.51, 6.32, 10.75], "O86": [10.36, 9.87, 9.31], "O87": [1.48, 6.78, 8.87], "O88": [7.29, 10.44, 10.52], "O89": [0.49, 1.96, 10.84], "O90": [10.61, 8.47, 3.05], "O91": [1.66, 9.57, 5.23], "O92": [8.7, 2.83, 9.94], "O93": [10.01, 1.5, 6.92], "O94": [2.48, 7.03, 11.57], "O95": [4.65, 10.42, 1.75], "O96": [8.7, 7.77, 9.56], "O97": [0.07, 7.25, 6.17], "O98": [4.83, 4.97, 5.63], "O99": [0.63, 4.86, 10.64], "O100": [8.22, 4.0, 6.88], "O101": [8.39, 7.03, 1.53], "O102": [3.68, 6.97, 4.21], "O103": [1.99, 5.31, 6.94], "O104": [1.78, 2.51, 6.96], "As105": [3.88, 4.6, 8.82]}}, "gap_in_hse06_ev": 5.2, "gap_in_r2scan_ev": 4.15, "levels": [{"charges": "+1/0", "above_valence_edge_in_hse06_ev": 3.19, "below_conduction_edge_in_hse06_ev": 2.02, "above_valence_edge_in_r2scan_ev": 2.36}, {"charges": "0/−1", "above_valence_edge_in_hse06_ev": 3.12, "below_conduction_edge_in_hse06_ev": 2.08, "above_valence_edge_in_r2scan_ev": 2.3}, {"charges": "+1/−1", "above_valence_edge_in_hse06_ev": 3.16, "below_conduction_edge_in_hse06_ev": 2.05, "above_valence_edge_in_r2scan_ev": 2.33}], "vertical_levels": [{"from_charge": "+1", "to_charge": "0", "above_valence_edge_in_hse06_ev": 5.42, "below_conduction_edge_in_hse06_ev": -0.22, "notes_on_hse06": ["Here it lies within the conduction band."]}, {"from_charge": "0", "to_charge": "+1", "above_valence_edge_in_hse06_ev": 1.41, "below_conduction_edge_in_hse06_ev": 3.79}, {"from_charge": "0", "to_charge": "−1", "above_valence_edge_in_hse06_ev": 4.44, "below_conduction_edge_in_hse06_ev": 0.76}, {"from_charge": "−1", "to_charge": "0", "above_valence_edge_in_hse06_ev": 1.74, "below_conduction_edge_in_hse06_ev": 3.46}], "u_by_charge_in_hse06_ev": {"0": -0.06}, "states_in_hse06": [{"charge": "+1", "unpaired_electrons": 0, "carriers": "on or beside the defect", "lowest_of_the_charges_tried_at_fermi_levels": "below 3.16 eV", "formation_energy_in_r2scan_ev": 4.77, "correction_included_in_hse06_ev": 0.2, "bonds_of_the_added_As": "O at 1.97, Al at 2.36, La at 2.90, La at 2.96 Å", "new_bonds_between_anions": ["O104–As105 at 1.97 Å"], "other_minima": [{"uncorrected_energy_over_this_in_hse06_ev": 0.13, "unpaired_electrons": 0}, {"uncorrected_energy_over_this_in_hse06_ev": 1.07, "unpaired_electrons": 2}], "unpaired_electrons_tried_in_either_method": [0, 2], "starts": {"HSE06": 3, "r²SCAN": 19}, "largest_force_ev_per_angstrom": 0.027, "relaxed_positions_of_atoms_that_moved_over_0.15_angstrom": {"Al4": [5.8, 9.12, 1.12], "Al7": [3.0, 6.23, 8.22], "Al10": [6.83, 2.74, 9.88], "Al21": [5.16, 5.42, 10.39], "La22": [3.32, 6.09, 1.78], "La23": [3.02, 9.42, 7.3], "La24": [2.28, 3.21, 11.05], "La26": [5.87, 3.28, 6.98], "La31": [3.35, 9.12, 3.66], "La37": [0.08, 0.65, 5.91], "La40": [2.53, 2.79, 3.02], "O47": [1.9, 4.24, 1.45], "O49": [0.65, 2.76, 4.81], "O50": [4.37, 1.33, 6.79], "O51": [6.09, 4.27, 9.32], "O54": [5.62, 7.6, 2.02], "O57": [4.22, 6.77, 9.56], "O60": [2.53, 4.41, 4.7], "O65": [2.64, 9.27, 9.66], "O66": [7.08, 7.0, 7.61], "O68": [3.1, 1.2, 9.56], "O69": [1.66, 11.4, 7.59], "O70": [3.86, 1.77, 0.96], "O75": [1.75, 7.88, 2.31], "O81": [10.44, 5.15, 3.22], "O89": [0.3, 1.83, 10.9], "O92": [8.55, 2.98, 9.95], "O95": [4.62, 10.25, 1.78], "O97": [-0.17, 7.3, 6.16], "O103": [1.87, 5.61, 6.7], "O104": [2.08, 2.98, 7.32], "As105": [3.43, 3.92, 8.41]}}, {"charge": "0", "unpaired_electrons": 1, "carriers": "on or beside the defect", "formation_energy_in_r2scan_ev": 7.12, "bonds_of_the_added_As": "Al at 2.32, Al at 2.62, Al at 2.80, La at 2.90, La at 2.90 Å", "atoms_with_most_spin": [{"atom": "As105", "spin": 0.62}], "other_minima": [{"uncorrected_energy_over_this_in_hse06_ev": 0.3, "unpaired_electrons": 1}], "unpaired_electrons_tried_in_either_method": [1], "starts": {"HSE06": 2, "r²SCAN": 19}, "largest_force_ev_per_angstrom": 0.023, "relaxed_positions_of_atoms_that_moved_over_0.15_angstrom": {"Al18": [3.42, 0.1, 1.39], "Al20": [2.87, 1.52, 7.8], "Al21": [5.14, 5.35, 10.31], "La22": [3.31, 6.07, 1.82], "La23": [3.02, 9.4, 7.37], "La24": [2.27, 3.2, 11.09], "La26": [5.83, 3.26, 7.04], "La30": [-0.41, 6.91, 1.99], "La31": [3.33, 9.08, 3.7], "La38": [0.35, 10.39, 2.08], "La40": [2.55, 2.77, 3.04], "O47": [1.9, 4.16, 1.42], "O50": [4.4, 1.29, 6.93], "O52": [10.34, 2.75, 1.68], "O54": [5.62, 7.58, 2.04], "O60": [2.45, 4.47, 4.62], "O65": [2.69, 9.29, 9.74], "O68": [3.09, 1.24, 9.61], "O70": [3.87, 1.73, 0.97], "O71": [7.03, 4.95, 1.28], "O72": [7.84, 1.73, 2.31], "O75": [1.76, 7.79, 2.35], "O89": [0.31, 1.82, 10.93], "O95": [4.62, 10.22, 1.85], "O103": [1.91, 5.43, 6.78], "O104": [1.79, 2.44, 6.77], "As105": [3.46, 3.96, 8.55]}}, {"charge": "−1", "unpaired_electrons": 0, "lowest_of_the_charges_tried_at_fermi_levels": "above 3.16 eV", "formation_energy_in_r2scan_ev": 9.42, "correction_included_in_hse06_ev": -0.03, "bonds_of_the_added_As": "Al at 2.38, Al at 2.46, La at 2.87, La at 2.98 Å", "unpaired_electrons_tried_in_either_method": [0], "starts": {"HSE06": 2, "r²SCAN": 10}, "largest_force_ev_per_angstrom": 0.042, "relaxed_positions_of_atoms_that_moved_over_0.15_angstrom": {"Al2": [1.27, 4.0, 5.59], "Al3": [10.28, 3.57, 3.13], "Al4": [5.76, 9.06, 1.08], "Al7": [3.02, 5.93, 8.24], "Al12": [1.01, 6.41, 10.66], "Al13": [4.03, 7.83, -1.37], "Al17": [8.61, 10.09, 0.13], "Al18": [3.44, 0.17, 1.02], "Al20": [3.03, 1.78, 7.22], "Al21": [5.16, 5.25, 10.33], "La22": [3.18, 6.08, 2.01], "La24": [2.41, 3.24, 11.41], "La26": [5.89, 3.38, 7.08], "La28": [5.2, 0.19, 10.19], "La30": [-0.48, 6.97, 1.98], "La32": [6.28, -0.15, 6.56], "La33": [9.18, 0.67, 8.98], "La34": [6.05, 2.86, 1.23], "La37": [0.26, 0.78, 5.74], "La40": [2.68, 2.7, 3.2], "O44": [7.88, 10.12, 7.83], "O45": [4.35, 4.43, 11.65], "O47": [1.9, 4.01, 1.47], "O48": [5.38, 8.76, -0.64], "O49": [0.43, 2.96, 4.33], "O50": [4.63, 1.45, 6.6], "O52": [10.03, 2.83, 1.59], "O53": [10.3, 0.3, 3.02], "O54": [5.56, 7.56, 2.01], "O56": [6.25, 2.0, 11.28], "O57": [4.2, 6.62, 9.56], "O58": [7.76, 0.38, 4.84], "O60": [2.27, 4.85, 4.34], "O62": [2.45, 0.22, 2.74], "O64": [1.9, 10.52, 0.48], "O65": [2.56, 9.08, 9.64], "O68": [3.24, 0.8, 11.18], "O69": [2.01, 11.56, 7.79], "O70": [3.92, 1.89, 1.37], "O71": [7.08, 4.92, 1.35], "O72": [7.77, 1.54, 2.39], "O75": [1.69, 7.92, 2.41], "O77": [9.68, 0.28, 0.41], "O81": [10.2, 5.3, 3.14], "O83": [7.39, 9.74, 1.35], "O84": [4.61, 4.26, 2.79], "O87": [1.4, 6.52, 8.86], "O89": [-0.06, 1.6, 10.73], "O90": [10.54, 8.6, 3.08], "O93": [10.1, 1.59, 6.83], "O94": [2.46, 6.86, 11.6], "O95": [4.57, 10.22, 1.66], "O99": [0.56, 4.74, 10.82], "O103": [1.95, 5.34, 6.71], "O104": [2.1, 2.44, 5.92], "As105": [3.43, 3.55, 8.74]}}]}